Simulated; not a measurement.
{"material": "β-Al₀.₂₅Ga₁.₇₅O₃/β-Al₀.₇₅In₀.₂₅GaO₃ on β-Al₀.₂₅Ga₁.₇₅O₃(010)", "family": "junctions of β-Ga₂O₃'s alloys", "design": {"substrate": "beta-Al0.25Ga1.75O3", "face": "010", "first": "beta-Al0.25Ga1.75O3", "second": "beta-Al0.75In0.25GaO3"}, "junction": "β-Al₀.₂₅Ga₁.₇₅O₃/β-Al₀.₇₅In₀.₂₅GaO₃ on β-Al₀.₂₅Ga₁.₇₅O₃(010)", "structure": "β-gallia", "substrate": "β-Al₀.₂₅Ga₁.₇₅O₃", "face": "(010)", "method": {"program": "dft", "version": "0.2.0 for most permittivities and relaxations of superlattices", "settings": "PAW at 520 eV. Each layer is relaxed in r²SCAN as a strained bulk crystal. Its band edges are those of a dielectric-dependent hybrid, which is PBE0 with its share of exact exchange set once to the inverse of the layer's electronic permittivity in r²SCAN. r²SCAN adds the shifts from a finer k-mesh and from spin–orbit coupling. The potentials at the atoms of an r²SCAN superlattice line up the two layers, whose middles are held while the interfaces relax, and the barriers are the mean of its two interfaces'."}, "check_against_measurements": {"summary": "The barrier for electrons was compared with 10 measured junctions of β-(Al,Ga)₂O₃ on β-Ga₂O₃ (Bhuiyan et al., 2020, 2021 and 2023; Wakabayashi et al., 2018), each a valence offset from photoemission plus measured gaps, with up to 52% Al, which was rounded to eighths. Its mean error was 0.07 eV in a value and 0.12 eV in a change between two junctions, but nine of the ten come from one laboratory and are uncertain by 0.15 to 0.2 eV, and four are on (100), which isn't offered here since its calculated value depends by up to 0.2 eV on where the alloy's cell is cut. The barrier for holes, on which the type of alignment rests, failed its check, and the face's effect, alloys with In or more Al, other substrates and the gaps are unchecked.", "properties": {"barrier for electrons": {"bar": "met", "least_change_taken_as_resolved": "0.2 eV"}}, "failed": {"barrier for holes": "an error in a change of 0.133 eV, against a bar of 0.06 and 0.125 for predicting no change"}}, "warnings": "An alloy is one small ordered cell, the interfaces are undoped, and the atoms don't vibrate. Whether a layer could be grown, or would relax its strain, separate or take another structure, is untested.", "definitions": "The barrier for electrons is the second layer's conduction edge less the first's, and that for holes is the first's valence edge less the second's. Of the four methods, the last is the result, and the only one that the check against measurements speaks of. The substrate only sets the lattice in the plane. Strain is positive under tension, against a lattice that in an alloy is interpolated linearly between calculated ones.", "barriers_from_the_first_layer_into_the_second_eV": {"r²SCAN": {"electrons": 0.238, "holes": -0.078}, "HSE06": {"electrons": 0.198, "holes": -0.071}, "dielectric-dependent hybrid": {"electrons": 0.25, "holes": 0.024}, "that hybrid with spin–orbit coupling": {"electrons": 0.25, "holes": 0.024}}, "calculated_alignment": "between straddling and staggered, as one barrier is under 0.1 eV", "layers": [{"material": "β-Al₀.₂₅Ga₁.₇₅O₃", "is_an_ordered_model_of_an_alloy": true, "strains_along_the_cell_vectors_in_the_plane_percent": [0.0, 0.0], "principal_strains_in_the_plane_percent": [0.0, 0.0], "strain_along_the_growth_percent": -0.18, "mean_bonds_A": {"Al–O": 1.942, "Ga–O": 1.993, "Ga–O in tetrahedra": 1.843}, "electronic_permittivity_r2scan": 3.66, "share_of_exact_exchange": 0.273, "orbitals_of_the_edges_r2scan": {"valence": {"O 2p": 0.985, "Ga 4p": 0.005, "Ga 3d": 0.006}, "conduction": {"O 2s": 0.314, "O 2p": 0.026, "Al 3s": 0.039, "Ga 4s": 0.607, "Ga 4p": 0.013}}, "gap_eV": {"r²SCAN": 3.211, "HSE06": 4.351, "dielectric-dependent hybrid": 5.309, "that hybrid with spin–orbit coupling": 5.31}, "structure_before_relaxing_A": {"symbols": ["O", "O", "O", "O", "O", "O", "O", "O", "O", "O", "O", "O", "Al", "Ga", "Ga", "Ga", "Ga", "Ga", "Ga", "Ga"], "cell": [[5.785, 0.0, 0.0], [-2.9179, 11.843862, 0.0], [0.0, 0.0, 3.023]], "positions": [[0.154896, 1.954237, 0.0], [2.752158, 2.048988, 0.0], [0.039466, 5.874555, 0.0], [2.827633, 5.969306, 0.0], [0.114941, 9.794874, 0.0], [2.712203, 9.889625, 0.0], [4.286583, 0.047375, 1.5115], [1.573892, 3.872943, 1.5115], [4.171153, 3.967694, 1.5115], [-1.304054, 7.876168, 1.5115], [1.293208, 7.970919, 1.5115], [-1.419484, 11.796486, 1.5115], [2.976424, 4.026913, 0.0], [-0.109324, 7.816949, 0.0], [1.349626, 1.895018, 1.5115], [1.517474, 9.948844, 1.5115], [4.336464, 1.065948, 0.0], [-1.469364, 10.777914, 0.0], [-0.010414, 4.855983, 1.5115], [2.877514, 6.987878, 1.5115]]}, "structure_after_relaxing_A": {"symbols": ["O", "O", "O", "O", "O", "O", "O", "O", "O", "O", "O", "O", "Al", "Ga", "Ga", "Ga", "Ga", "Ga", "Ga", "Ga"], "cell": [[5.785, 0.0, 0.0], [-2.9179, 11.843862, 0.0], [0.0, 0.0, 3.017484]], "positions": [[0.157082, 1.990999, 0.0], [2.77587, 2.116999, 0.0], [0.026928, 5.853687, 0.0], [2.831387, 5.894978, 0.0], [0.114387, 9.785463, 0.0], [2.722528, 9.902598, 0.0], [4.29579, 0.057468, 1.508742], [1.608932, 3.893944, 1.508742], [4.114843, 3.992403, 1.508742], [-1.323788, 7.848258, 1.508742], [1.297678, 7.954128, 1.508742], [-1.413045, 11.827394, 1.508742], [2.962351, 4.040322, 0.0], [-0.109235, 7.778723, 0.0], [1.374997, 1.91109, 1.508742], [1.513877, 9.958215, 1.508742], [4.33982, 1.100389, 0.0], [-1.459147, 10.781283, 0.0], [-0.02691, 4.808947, 1.508742], [2.86665, 6.941329, 1.508742]]}}, {"material": "β-Al₀.₇₅In₀.₂₅GaO₃", "is_an_ordered_model_of_an_alloy": true, "strains_along_the_cell_vectors_in_the_plane_percent": [-0.09, -0.57], "principal_strains_in_the_plane_percent": [-0.87, 0.04], "strain_along_the_growth_percent": -0.22, "mean_bonds_A": {"In–O": 2.126, "Al–O": 1.944, "Ga–O in tetrahedra": 1.842}, "electronic_permittivity_r2scan": 3.49, "share_of_exact_exchange": 0.287, "orbitals_of_the_edges_r2scan": {"valence": {"O 2p": 0.982, "Ga 3d": 0.01}, "conduction": {"O 2s": 0.295, "O 2p": 0.073, "In 5s": 0.151, "Al 3s": 0.122, "Ga 4s": 0.345, "Ga 4p": 0.008}}, "gap_eV": {"r²SCAN": 3.37, "HSE06": 4.478, "dielectric-dependent hybrid": 5.583, "that hybrid with spin–orbit coupling": 5.584}, "structure_before_relaxing_A": {"symbols": ["O", "O", "O", "O", "O", "O", "O", "O", "O", "O", "O", "O", "In", "Al", "Al", "Al", "Ga", "Ga", "Ga", "Ga"], "cell": [[5.785, 0.0, 0.0], [-2.9179, 11.843862, 0.0], [0.0, 0.0, 3.044656]], "positions": [[0.154896, 1.954237, 0.0], [2.752158, 2.048988, 0.0], [0.039466, 5.874555, 0.0], [2.827633, 5.969306, 0.0], [0.114941, 9.794874, 0.0], [2.712203, 9.889625, 0.0], [4.286583, 0.047375, 1.522328], [1.573892, 3.872943, 1.522328], [4.171153, 3.967694, 1.522328], [-1.304054, 7.876168, 1.522328], [1.293208, 7.970919, 1.522328], [-1.419484, 11.796486, 1.522328], [2.976424, 4.026913, 0.0], [-0.109324, 7.816949, 0.0], [1.349626, 1.895018, 1.522328], [1.517474, 9.948844, 1.522328], [4.336464, 1.065948, 0.0], [-1.469364, 10.777914, 0.0], [-0.010414, 4.855983, 1.522328], [2.877514, 6.987878, 1.522328]]}, "structure_after_relaxing_A": {"symbols": ["O", "O", "O", "O", "O", "O", "O", "O", "O", "O", "O", "O", "In", "Al", "Al", "Al", "Ga", "Ga", "Ga", "Ga"], "cell": [[5.785, 0.0, 0.0], [-2.9179, 11.843862, 0.0], [0.0, 0.0, 3.030371]], "positions": [[0.157568, 1.787414, -0.0], [2.660656, 1.882472, 0.0], [0.096823, 6.017495, 0.0], [2.86971, 6.164534, 0.0], [0.128359, 9.788474, 0.0], [2.649931, 9.870816, 0.0], [4.267048, -0.063868, 1.515186], [1.444645, 3.753921, 1.515186], [4.357035, 3.93125, 1.515186], [-1.195611, 7.940478, 1.515186], [1.274552, 8.066779, 1.515186], [-1.467916, 11.759352, 1.515186], [2.958148, 4.04848, -0.0], [-0.052054, 7.888323, 0.0], [1.285381, 1.769318, 1.515186], [1.476343, 9.958001, 1.515186], [4.296435, 0.977294, 0.0], [-1.501198, 10.727232, 0.0], [0.042352, 4.970893, 1.515186], [2.922788, 7.199957, 1.515186]]}}], "superlattice": {"thicknesses_A": {"β-Al₀.₂₅Ga₁.₇₅O₃": 10.6, "β-Al₀.₇₅In₀.₂₅GaO₃": 10.6}, "atoms_held": [2, 5, 9, 12, 16, 19, 22, 25, 29, 32, 36, 39, 44, 47, 50, 53, 58, 61, 64, 67, 71, 74, 78, 81, 85, 88, 93, 96, 100, 103, 107, 110, 113, 116, 121, 124, 127, 130, 135, 138], "structure_before_relaxing_A": {"symbols": ["O", "O", "O", "O", "O", "O", "O", "O", "O", "O", "O", "O", "O", "O", "O", "O", "O", "O", "O", "O", "O", "O", "O", "O", "O", "O", "O", "O", "O", "O", "O", "O", "O", "O", "O", "O", "O", "O", "O", "O", "O", "O", "Al", "Al", "Al", "Al", "Ga", "Ga", "Ga", "Ga", "Ga", "Ga", "Ga", "Ga", "Ga", "Ga", "Ga", "Ga", "Ga", "Ga", "Ga", "Ga", "Ga", "Ga", "Ga", "Ga", "Ga", "Ga", "Ga", "Ga", "O", "O", "O", "O", "O", "O", "O", "O", "O", "O", "O", "O", "O", "O", "O", "O", "O", "O", "O", "O", "O", "O", "O", "O", "O", "O", "O", "O", "O", "O", "O", "O", "O", "O", "O", "O", "O", "O", "O", "O", "O", "O", "In", "In", "In", "Al", "Al", "Al", "Al", "Al", "Al", "Al", "Al", "Al", "Al", "Al", "Ga", "Ga", "Ga", "Ga", "Ga", "Ga", "Ga", "Ga", "Ga", "Ga", "Ga", "Ga", "Ga", "Ga"], "cell": [[5.785, 0.0, 0.0], [-2.9179, 11.843862, 0.0], [0.0, 0.0, 21.167492]], "positions": [[0.157082, 1.990999, 0.0], [0.157082, 1.990999, 3.017484], [0.157082, 1.990999, 6.034968], [0.157082, 1.990999, 9.052452], [2.77587, 2.116999, 3.017484], [2.77587, 2.116999, 6.034968], [2.77587, 2.116999, 9.052452], [0.026928, 5.853687, 0.0], [0.026928, 5.853687, 3.017484], [0.026928, 5.853687, 6.034968], [0.026928, 5.853687, 9.052452], [2.831387, 5.894978, 3.017484], [2.831387, 5.894978, 6.034968], [2.831387, 5.894978, 9.052452], [0.114387, 9.785463, 0.0], [0.114387, 9.785463, 3.017484], [0.114387, 9.785463, 6.034968], [0.114387, 9.785463, 9.052452], [2.722528, 9.902598, 3.017484], [2.722528, 9.902598, 6.034968], [2.722528, 9.902598, 9.052452], [4.29579, 0.057468, 1.508742], [4.29579, 0.057468, 4.526226], [4.29579, 0.057468, 7.54371], [1.608932, 3.893944, 1.508742], [1.608932, 3.893944, 4.526226], [1.608932, 3.893944, 7.54371], [1.608932, 3.893944, 10.561194], [4.114843, 3.992403, 1.508742], [4.114843, 3.992403, 4.526226], [4.114843, 3.992403, 7.54371], [-1.323788, 7.848258, 1.508742], [-1.323788, 7.848258, 4.526226], [-1.323788, 7.848258, 7.54371], [-1.323788, 7.848258, 10.561194], [1.297678, 7.954128, 1.508742], [1.297678, 7.954128, 4.526226], [1.297678, 7.954128, 7.54371], [-1.413045, 11.827394, 1.508742], [-1.413045, 11.827394, 4.526226], [-1.413045, 11.827394, 7.54371], [-1.413045, 11.827394, 10.561194], [2.962351, 4.040322, 0.0], [2.962351, 4.040322, 3.017484], [2.962351, 4.040322, 6.034968], [2.962351, 4.040322, 9.052452], [-0.109235, 7.778723, 3.017484], [-0.109235, 7.778723, 6.034968], [-0.109235, 7.778723, 9.052452], [1.374997, 1.91109, 1.508742], [1.374997, 1.91109, 4.526226], [1.374997, 1.91109, 7.54371], [1.513877, 9.958215, 1.508742], [1.513877, 9.958215, 4.526226], [1.513877, 9.958215, 7.54371], [1.513877, 9.958215, 10.561194], [4.33982, 1.100389, 0.0], [4.33982, 1.100389, 3.017484], [4.33982, 1.100389, 6.034968], [4.33982, 1.100389, 9.052452], [-1.459147, 10.781283, 3.017484], [-1.459147, 10.781283, 6.034968], [-1.459147, 10.781283, 9.052452], [-0.02691, 4.808947, 1.508742], [-0.02691, 4.808947, 4.526226], [-0.02691, 4.808947, 7.54371], [2.86665, 6.941329, 1.508742], [2.86665, 6.941329, 4.526226], [2.86665, 6.941329, 7.54371], [2.86665, 6.941329, 10.561194], [0.157568, 1.787414, 12.076379], [0.157568, 1.787414, 15.10675], [0.157568, 1.787414, 18.137121], [2.660656, 1.882472, 12.076379], [2.660656, 1.882472, 15.10675], [2.660656, 1.882472, 18.137121], [2.660656, 1.882472, -0.0], [0.096823, 6.017495, 12.076379], [0.096823, 6.017495, 15.10675], [0.096823, 6.017495, 18.137121], [2.86971, 6.164534, 12.076379], [2.86971, 6.164534, 15.10675], [2.86971, 6.164534, 18.137121], [2.86971, 6.164534, -0.0], [0.128359, 9.788474, 12.076379], [0.128359, 9.788474, 15.10675], [0.128359, 9.788474, 18.137121], [2.649931, 9.870816, 12.076379], [2.649931, 9.870816, 15.10675], [2.649931, 9.870816, 18.137121], [2.649931, 9.870816, -0.0], [1.349148, 11.779994, 10.561194], [1.349148, 11.779994, 13.591565], [1.349148, 11.779994, 16.621936], [1.349148, 11.779994, 19.652307], [1.444645, 3.753921, 13.591565], [1.444645, 3.753921, 16.621936], [1.444645, 3.753921, 19.652307], [4.357035, 3.93125, 10.561194], [4.357035, 3.93125, 13.591565], [4.357035, 3.93125, 16.621936], [4.357035, 3.93125, 19.652307], [-1.195611, 7.940478, 13.591565], [-1.195611, 7.940478, 16.621936], [-1.195611, 7.940478, 19.652307], [1.274552, 8.066779, 10.561194], [1.274552, 8.066779, 13.591565], [1.274552, 8.066779, 16.621936], [1.274552, 8.066779, 19.652307], [-1.467916, 11.759352, 13.591565], [-1.467916, 11.759352, 16.621936], [-1.467916, 11.759352, 19.652307], [2.958148, 4.04848, 12.076379], [2.958148, 4.04848, 15.10675], [2.958148, 4.04848, 18.137121], [-0.052054, 7.888323, 12.076379], [-0.052054, 7.888323, 15.10675], [-0.052054, 7.888323, 18.137121], [-0.052054, 7.888323, -0.0], [1.285381, 1.769318, 10.561194], [1.285381, 1.769318, 13.591565], [1.285381, 1.769318, 16.621936], [1.285381, 1.769318, 19.652307], [1.476343, 9.958001, 13.591565], [1.476343, 9.958001, 16.621936], [1.476343, 9.958001, 19.652307], [4.296435, 0.977294, 12.076379], [4.296435, 0.977294, 15.10675], [4.296435, 0.977294, 18.137121], [-1.501198, 10.727232, 12.076379], [-1.501198, 10.727232, 15.10675], [-1.501198, 10.727232, 18.137121], [-1.501198, 10.727232, -0.0], [0.042352, 4.970893, 10.561194], [0.042352, 4.970893, 13.591565], [0.042352, 4.970893, 16.621936], [0.042352, 4.970893, 19.652307], [2.922788, 7.199957, 13.591565], [2.922788, 7.199957, 16.621936], [2.922788, 7.199957, 19.652307]]}, "structure_after_relaxing_A": {"symbols": ["O", "O", "O", "O", "O", "O", "O", "O", "O", "O", "O", "O", "O", "O", "O", "O", "O", "O", "O", "O", "O", "O", "O", "O", "O", "O", "O", "O", "O", "O", "O", "O", "O", "O", "O", "O", "O", "O", "O", "O", "O", "O", "Al", "Al", "Al", "Al", "Ga", "Ga", "Ga", "Ga", "Ga", "Ga", "Ga", "Ga", "Ga", "Ga", "Ga", "Ga", "Ga", "Ga", "Ga", "Ga", "Ga", "Ga", "Ga", "Ga", "Ga", "Ga", "Ga", "Ga", "O", "O", "O", "O", "O", "O", "O", "O", "O", "O", "O", "O", "O", "O", "O", "O", "O", "O", "O", "O", "O", "O", "O", "O", "O", "O", "O", "O", "O", "O", "O", "O", "O", "O", "O", "O", "O", "O", "O", "O", "O", "O", "In", "In", "In", "Al", "Al", "Al", "Al", "Al", "Al", "Al", "Al", "Al", "Al", "Al", "Ga", "Ga", "Ga", "Ga", "Ga", "Ga", "Ga", "Ga", "Ga", "Ga", "Ga", "Ga", "Ga", "Ga"], "cell": [[5.785, 0.0, 0.0], [-2.9179, 11.843862, 0.0], [0.0, 0.0, 21.167492]], "positions": [[0.175515, 1.873865, -0.067566], [0.160812, 1.969419, 2.999649], [0.157082, 1.990999, 6.034968], [0.190694, 1.890812, 9.107517], [2.771932, 2.115078, 3.001738], [2.77587, 2.116999, 6.034968], [2.751766, 2.078454, 9.088449], [0.05531, 5.969433, 0.023907], [0.028423, 5.866889, 3.020491], [0.026928, 5.853687, 6.034968], [0.056387, 5.913598, 9.020668], [2.830501, 5.911621, 3.000456], [2.831387, 5.894978, 6.034968], [2.833886, 5.921806, 9.080892], [0.106807, 9.751795, -0.053973], [0.111536, 9.777055, 3.008127], [0.114387, 9.785463, 6.034968], [0.113851, 9.795884, 9.049512], [2.717031, 9.891388, 3.000508], [2.722528, 9.902598, 6.034968], [2.725544, 9.87345, 9.072016], [4.285414, 0.042084, 1.497168], [4.29579, 0.057468, 4.526226], [4.301652, 0.058454, 7.54546], [1.592073, 3.889285, 1.49751], [1.608932, 3.893944, 4.526226], [1.601992, 3.887896, 7.542831], [1.528252, 3.800509, 10.430466], [4.115862, 4.011405, 1.53475], [4.114843, 3.992403, 4.526226], [4.114404, 3.992933, 7.514793], [-1.296837, 7.854156, 1.435375], [-1.323788, 7.848258, 4.526226], [-1.33057, 7.856719, 7.545164], [-1.265661, 7.893764, 10.622512], [1.286406, 7.96462, 1.445162], [1.297678, 7.954128, 4.526226], [1.298439, 7.965344, 7.542479], [-1.418576, 11.788912, 1.489516], [-1.413045, 11.827394, 4.526226], [-1.411662, 11.813621, 7.544591], [-1.43884, 11.814356, 10.57409], [2.9466, 4.02947, 0.060884], [2.959816, 4.042157, 3.025519], [2.962351, 4.040322, 6.034968], [2.945848, 4.024987, 8.987257], [-0.119877, 7.790658, 2.995434], [-0.109235, 7.778723, 6.034968], [-0.113321, 7.82269, 9.057861], [1.356496, 1.877443, 1.470563], [1.374997, 1.91109, 4.526226], [1.362608, 1.887371, 7.565727], [1.516929, 9.954882, 1.472722], [1.513877, 9.958215, 4.526226], [1.517391, 9.963246, 7.549686], [1.515123, 9.960354, 10.594029], [4.320833, 1.057238, -0.037506], [4.333599, 1.090719, 3.004896], [4.33982, 1.100389, 6.034968], [4.331935, 1.090216, 9.068177], [-1.463584, 10.775343, 3.014775], [-1.459147, 10.781283, 6.034968], [-1.468091, 10.782075, 9.063457], [-0.030782, 4.852664, 1.492272], [-0.02691, 4.808947, 4.526226], [-0.032178, 4.822348, 7.545915], [2.875476, 6.961653, 1.484926], [2.86665, 6.941329, 4.526226], [2.86103, 6.946415, 7.54623], [2.89257, 7.056694, 10.545639], [0.176468, 1.857504, 12.07568], [0.157568, 1.787414, 15.10675], [0.159872, 1.83365, 18.142633], [2.677816, 1.905825, 12.077684], [2.660656, 1.882472, 15.10675], [2.673028, 1.900538, 18.134102], [2.751616, 2.074776, -0.04814], [0.054259, 5.946621, 12.044317], [0.096823, 6.017495, 15.10675], [0.061326, 5.961667, 18.172778], [2.84095, 6.125666, 12.114824], [2.86971, 6.164534, 15.10675], [2.848116, 6.140919, 18.111479], [2.824183, 5.919962, -0.037033], [0.112651, 9.771231, 12.120356], [0.128359, 9.788474, 15.10675], [0.11926, 9.771824, 18.155227], [2.689145, 9.888655, 12.153678], [2.649931, 9.870816, 15.10675], [2.646455, 9.894352, 18.128827], [2.681348, 9.894048, -0.087354], [1.361576, 11.861902, 10.558212], [1.352094, 11.791062, 13.586622], [1.349148, 11.779994, 16.621936], [1.345414, 11.79572, 19.656161], [1.463992, 3.757068, 13.574749], [1.444645, 3.753921, 16.621936], [1.519282, 3.802369, 19.777949], [4.226904, 3.966914, 10.336144], [4.353224, 3.914055, 13.567834], [4.357035, 3.93125, 16.621936], [4.226229, 3.983218, 19.87243], [-1.192238, 7.912957, 13.600851], [-1.195611, 7.940478, 16.621936], [-1.230173, 7.868979, 19.65184], [1.277583, 7.989017, 10.612908], [1.269965, 8.054947, 13.596915], [1.274552, 8.066779, 16.621936], [1.278065, 8.021049, 19.649419], [-1.459239, 11.787784, 13.603547], [-1.467916, 11.759352, 16.621936], [-1.436458, 11.813456, 19.645776], [2.987035, 4.048833, 12.013312], [2.958148, 4.04848, 15.10675], [2.983788, 4.050541, 18.191351], [-0.065753, 7.843124, 12.089004], [-0.052054, 7.888323, 15.10675], [-0.067005, 7.850165, 18.15203], [-0.079135, 7.827204, -0.018817], [1.34688, 1.838722, 10.583345], [1.299687, 1.797995, 13.605751], [1.285381, 1.769318, 16.621936], [1.336867, 1.83486, 19.633854], [1.471842, 9.956621, 13.607324], [1.476343, 9.958001, 16.621936], [1.47163, 9.943631, 19.628508], [4.327469, 1.016173, 12.093864], [4.296435, 0.977294, 15.10675], [4.31194, 0.980218, 18.135786], [-1.475629, 10.761023, 12.088709], [-1.501198, 10.727232, 15.10675], [-1.497877, 10.738864, 18.148167], [-1.478561, 10.747936, -0.02901], [0.011259, 4.878785, 10.525041], [0.046036, 4.953631, 13.594703], [0.042352, 4.970893, 16.621936], [0.011471, 4.902503, 19.702722], [2.919417, 7.195924, 13.59578], [2.922788, 7.199957, 16.621936], [2.899547, 7.078928, 19.683104]]}}, "run_times": ["r²SCAN relaxation of a strained layer in the DFT code, 2 runs (20 atoms): 47 to 49 s each on 16 vCPUs (AMD EPYC).", "r²SCAN bands and permittivity of a strained layer in the DFT code, 2 runs (20 atoms): 74 to 200 s each on 16 vCPUs (AMD EPYC, Intel Xeon).", "r²SCAN, HSE06, dielectric-dependent hybrid and spin–orbit levels of a strained layer in the DFT code, 2 runs (20 atoms): 76 to 144 s each on 16 vCPUs (AMD EPYC).", "r²SCAN relaxation of the superlattice (140 atoms): 105 s on 16 vCPUs (AMD EPYC)."]}